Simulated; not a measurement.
{"material": "ZrO2 with Lu on 6.25% of the cation sites and compensating vacancies on 1.56% of the O sites, as a (001) film at +2% biaxial strain", "series": ["ZrO2 with 2 X on cation sites and 1 anion vacancy, in a cell of 32 formula units, as a (001) film at +2% strain: the element X changes", "Fluorite oxides with 2 Lu on cation sites and 1 anion vacancy, in a cell of 32 formula units, as a (001) film at +2% strain: the host changes", "ZrO2 with 2 Lu on cation sites and 1 anion vacancy, in a cell of 32 formula units, as a (001) film: the strain changes"], "method": "Plane-wave PAW DFT in our DFT code, with static nuclei, in a neutral periodic cell of 32 formula units, Zr30Lu2O63. Structures were searched with the learned potential PET-MAD, which also proposed the steps, and relaxed on r²SCAN+rVV10's forces at the k-point (¼, ¼, ¼). Values in r²SCAN, PBEsol and LDA are each relaxed again in that functional, on its own lattice, and HSE06's are single points on the r²SCAN+rVV10 structures. Energies, gaps and charges are taken on four k-points that include Γ, after a search for lower electronic states, which also tries spin in the main method, and in the others if the gap is narrow. A gap is between the last filled and the first empty level there, a defect's included. The smooth cutoff is centred at 570 eV, or 510 eV in HSE06. The film is a bulk cell with no surfaces, whose plane is held at this strain from the same composition's stress-free polar phase (positive is tensile). It can stretch and shear out of that plane. The polar phase's long axis is a, its polar and spacer layers alternate along b, and its polar axis is c. Space groups are those of the pure oxides. The starting state was tested for a plateau by relaxing its atoms further, towards 0.001 eV/Å, and then its cell if they moved, and any fall of over 0.5 meV per formula unit was kept. The reversed states and any minimum on a route weren't tested so. The cations are in one fixed quasi-random arrangement. Coordinations are Hoppe's effective ones, with their weighted bond lengths. The dopants' and vacancies' sites aren't searched again in the reversed state, so it can differ in energy. Uniform reversal is a climbing elastic band on which the rows of anions along c are held in step, as is the ions' net shift along a and b. The atoms are otherwise free. A barrier is its top over the starting state. That top wasn't tested for a second unstable direction, so a lower way may lie beside it. The polarisation is half the charge that a reversal moves along c, by Berry phases. Those phases, and the images' and the reversed state's energies, are at (¼, ¼, ¼). The steepest slope is the field along c at which the band's own path would run downhill throughout. Nothing is relaxed in a field, so it only estimates the intrinsic coercive field. Real films switch by nuclei and moving walls, at lower fields. The free path holds no atoms, and its barrier depends on the cell's size. It was searched with PET-MAD, on which its way between the saddles rests. The other methods have only the saddle that is highest in the main one.", "known_errors": ["The checks against measurements give mean differences, for r²SCAN+rVV10 unless another method is named. Our marks were set beforehand. A value's is in brackets, and changes between compositions or stresses have to be within 50% of their size, with 80% going the right way.", "The polarisation by the tetragonal route, against spontaneous ones inferred from Y-doped HfO2 films: 12% off on 3 values (mark 20%). This met our marks.", "That polarisation, against √3 times the remanent one of (111) HfO2 films with Ce, Y or Zr: 2.1 times as large on 5 values (mark 20%); the changes are 46% off; 2 of 2 go the right way. This missed our marks. A remanent value counts only the part of a film that is polar and switches.", "The steepest slope of a uniform reversal's energy against its polarisation, on the route where it's least, against the coercive fields along c of (111) HfO2 films with Ce, Y or Zr: 7.7 times as large on 5 values (mark 50%). This missed our marks. Films switch by nuclei and moving walls.", "Barriers have no measured values. Other dopants weren't checked, nor the effects of vacancies or strain.", "VASP's r²SCAN+rVV10 differs by 4% on 22 barriers (of 74 meV per formula unit on average).", "In undoped crystals, on 24 barriers (of 106 meV per formula unit on average), the differences from the RPA are 5% for r²SCAN+rVV10, 7% for r²SCAN, 5% for PBEsol, 9% for LDA and 12% for HSE06.", "The free path is searched twice, the second time harder, and the lower sound one is kept. ", "Our DFT code warns that the Berry phases' mesh is coarse, but 2×2×4 k-points changed 15 polarisations by 0.3% at most.", "Another quasi-random arrangement of the dopants changed 48 uniform barriers by 11% on average, and 37 meV per formula unit at most."], "doubts": ["Some of these results are doubtful; see the notes after them."], "starting_state": {"r²SCAN+rVV10": {"a_b_c_A": [5.38, 5.172, 5.046], "angles_deg": [89.8, 89.9, 90.0], "volume_per_cation_site_A3": 35.1, "by_element": {"Lu": {"coordination": 6.3, "bond_A": 2.235, "bader_charge_e": 2.21}, "Zr": {"coordination": 6.5, "bond_A": 2.154, "bader_charge_e": 2.69}, "O": {"coordination": 3.3, "bond_A": 2.158, "bader_charge_e": -1.35}}, "mean_anion_shifts_from_fluorite_A": {"tetragonal_along_a": 0.37, "polar_along_c": 0.25, "antipolar_along_c": 0.251}, "mean_stress_in_the_plane_GPa": 7.8}, "gap_eV": {"r²SCAN+rVV10": 3.72, "HSE06": 4.84}}, "uniform_reversal": {"by the tetragonal structure": {"motion": "The threefold oxygens go back through their fluorite sites, and the same layers end polar.", "barrier_meV_per_formula_unit": {"r²SCAN+rVV10": 32.4, "HSE06": 33.8}, "polarisation_uC_per_cm2": {"r²SCAN+rVV10": 41.8, "r²SCAN": 39.2, "PBEsol": 42.8, "LDA": 46.2}, "reversed_state's_energy_meV_per_formula_unit": {"r²SCAN+rVV10": 7.7, "r²SCAN": 7.7, "LDA": 7.0}, "no_field": "In r²SCAN+rVV10, r²SCAN, PBEsol and LDA the band takes another way, or is too irregular for one.", "r²SCAN+rVV10": {"tetragonal_minimum": "none, so the band may pass by other structures", "note": "A structure on the way lies below both polar states, so they're only metastable against it.", "anions'_mean_travel_against_the_cations_A": 0.494, "effective_charge_of_an_anion_over_that_travel_e": -1.88, "images": {"charge_switched_uC_per_cm2": [0.0, 8.8, 20.0, 31.5, 43.0, 42.1, 39.9, 48.8, 56.8, 64.4, 71.3, 77.4, 83.6], "energy_meV_per_formula_unit": [0.0, 11.1, 17.9, -3.0, 4.0, 23.8, 27.7, 30.4, 32.2, 29.2, 20.8, 12.0, 7.7], "largest_force_left_eV_per_A": 0.08}}, "top": {"r²SCAN+rVV10": {"a_b_c_A": [5.38, 5.172, 5.052], "angles_deg": [90.6, 90.7, 90.0], "volume_per_cation_site_A3": 35.14, "by_element": {"Lu": {"coordination": 6.3, "bond_A": 2.238, "bader_charge_e": 2.22}, "Zr": {"coordination": 5.9, "bond_A": 2.136, "bader_charge_e": 2.69}, "O": {"coordination": 3.0, "bond_A": 2.142, "bader_charge_e": -1.35}}, "mean_anion_shifts_from_fluorite_A": {"tetragonal_along_a": 0.329, "polar_along_c": -0.082, "antipolar_along_c": -0.078}, "mean_stress_in_the_plane_GPa": 7.5}, "gap_eV": {"r²SCAN+rVV10": 4.13, "HSE06": 5.24}}}, "with the layers changing roles": {"motion": "The spacer layers turn polar as the polar ones turn into spacers. Halfway is the Pbcn structure, or the tetragonal one where the antipolar shift vanishes.", "barrier_meV_per_formula_unit": {"r²SCAN+rVV10": 19.0, "r²SCAN": 11.7}, "HSE06_along_the_band": {"about": "The r²SCAN+rVV10 top is image 3, where the start is 0. HSE06 was run on each inner image whose r²SCAN+rVV10 energy over the start is positive and exceeds 80% of HSE06's at that top, and its highest counts as its top. Its own path wasn't relaxed.", "energy_by_image_meV_per_formula_unit": {"2": 6.1, "3": 6.0, "4": -2.6, "10": -7.4, "11": 3.6, "the band's end": 6.5}}, "polarisation_uC_per_cm2": {"r²SCAN+rVV10": 41.4, "r²SCAN": 38.2, "PBEsol": 42.2, "LDA": 45.9}, "steepest_slope_as_a_field_there_and_back_MV_per_cm": {"r²SCAN+rVV10": [18.1, 22.2], "r²SCAN": [20.0, 30.3]}, "reversed_state's_energy_meV_per_formula_unit": {"r²SCAN": 6.4, "PBEsol": 8.0, "LDA": 9.3}, "no_field": "In PBEsol and LDA the band takes another way, or is too irregular for one.", "antipolar_shift_near_halfway_A": {"r²SCAN+rVV10": 0.22, "r²SCAN": 0.24, "PBEsol": 0.28, "LDA": 0.24}, "r²SCAN+rVV10": {"note": "A structure on the way lies below both polar states, so they're only metastable against it.", "anions'_mean_travel_against_the_cations_A": 0.49, "effective_charge_of_an_anion_over_that_travel_e": -1.88, "images": {"charge_switched_uC_per_cm2": [0.0, 5.3, 11.2, 17.6, 24.8, 31.5, 37.7, 41.6, 47.8, 56.2, 68.1, 74.6, 82.8], "energy_meV_per_formula_unit": [0.0, 4.6, 14.2, 19.0, 13.9, 1.6, -16.5, -36.0, -33.7, -2.9, 6.9, 12.3], "largest_force_left_eV_per_A": 0.08}}, "top": {"r²SCAN+rVV10": {"a_b_c_A": [5.38, 5.172, 5.086], "angles_deg": [90.0, 92.9, 90.0], "volume_per_cation_site_A3": 35.34, "by_element": {"Lu": {"coordination": 6.3, "bond_A": 2.236, "bader_charge_e": 2.22}, "Zr": {"coordination": 6.1, "bond_A": 2.132, "bader_charge_e": 2.69}, "O": {"coordination": 3.1, "bond_A": 2.139, "bader_charge_e": -1.35}}, "mean_anion_shifts_from_fluorite_A": {"tetragonal_along_a": 0.372, "polar_along_c": 0.147, "antipolar_along_c": 0.207}, "mean_stress_in_the_plane_GPa": 4.9}, "gap_eV": {"r²SCAN+rVV10": 3.85, "HSE06": 4.98}}}, "across the cation planes": {"motion": "The threefold oxygens go on through a plane of cations, by the Pbcm structure. That moves charge the opposite way to the other two routes.", "barrier_meV_per_formula_unit": {"r²SCAN+rVV10": 141.9, "r²SCAN": 159.6, "PBEsol": 144.2, "LDA": 132.7, "HSE06": 181.6}, "polarisation_uC_per_cm2": {"r²SCAN+rVV10": 68.9, "r²SCAN": 71.0, "PBEsol": 68.5, "LDA": 66.9}, "steepest_slope_as_a_field_there_and_back_MV_per_cm": {"r²SCAN+rVV10": [14.7, 14.1], "r²SCAN": [15.9, 15.3], "PBEsol": [15.2, 14.7], "LDA": [15.0, 14.3]}, "reversed_state's_energy_meV_per_formula_unit": {"r²SCAN+rVV10": 2.4, "r²SCAN": 2.5, "PBEsol": 2.4, "LDA": 2.2}, "r²SCAN+rVV10": {"anions'_mean_travel_against_the_cations_A": 0.742, "effective_charge_of_an_anion_over_that_travel_e": -2.07, "images": {"charge_switched_uC_per_cm2": [0.0, 8.4, 19.5, 33.8, 50.6, 68.9, 87.3, 104.2, 118.6, 129.5, 137.9], "energy_meV_per_formula_unit": [0.0, 8.1, 36.6, 82.1, 124.2, 141.8, 123.9, 81.0, 37.0, 10.1, 2.4], "largest_force_left_eV_per_A": 0.05}}, "top": {"r²SCAN+rVV10": {"a_b_c_A": [5.38, 5.172, 4.879], "angles_deg": [90.2, 90.0, 90.0], "volume_per_cation_site_A3": 33.94, "by_element": {"Lu": {"coordination": 6.1, "bond_A": 2.238, "bader_charge_e": 2.21}, "Zr": {"coordination": 6.3, "bond_A": 2.155, "bader_charge_e": 2.67}, "O": {"coordination": 3.2, "bond_A": 2.147, "bader_charge_e": -1.34}}, "mean_anion_shifts_from_fluorite_A": {"tetragonal_along_a": 0.361, "polar_along_c": 0.601, "antipolar_along_c": 0.601}, "mean_stress_in_the_plane_GPa": 8.8}, "gap_eV": {"r²SCAN+rVV10": 3.25, "HSE06": 4.38}}}}, "easiest_uniform_route": {"r²SCAN+rVV10": "with the layers changing roles", "r²SCAN": "with the layers changing roles"}, "lowest_free_path_found": {"search": "PET-MAD relaxed 14 paths, towards 3 reversed states. The one that was kept, by its r²SCAN+rVV10 top, began as the route with the layers changing roles, taken as a moving front. It has 2 high summits in PET-MAD, of which r²SCAN+rVV10 refined 1.", "barrier_meV_per_formula_unit": {"r²SCAN+rVV10": 12.6, "r²SCAN": 7.5, "PBEsol": 10.9, "LDA": 18.1}, "PET-MAD": {"deepest_well_on_the_way_under_both_polar_states_meV_per_formula_unit": 60}, "r²SCAN+rVV10": {"barrier_eV_per_cell": 0.4, "barrier_over_the_lowest_uniform_one": 0.66, "rows_of_oxygen_at_the_top": {"under a fifth of the way": 13, "on their way": 3, "over four fifths of the way": 0}}, "top": {"r²SCAN+rVV10": {"a_b_c_A": [5.38, 5.172, 5.075], "angles_deg": [89.9, 92.4, 90.0], "volume_per_cation_site_A3": 35.27, "by_element": {"Lu": {"coordination": 6.4, "bond_A": 2.243, "bader_charge_e": 2.22}, "Zr": {"coordination": 6.3, "bond_A": 2.138, "bader_charge_e": 2.69}, "O": {"coordination": 3.2, "bond_A": 2.145, "bader_charge_e": -1.35}}, "mean_anion_shifts_from_fluorite_A": {"tetragonal_along_a": 0.378, "polar_along_c": 0.18, "antipolar_along_c": 0.235}, "mean_stress_in_the_plane_GPa": 5.5}, "gap_eV": {"r²SCAN+rVV10": 3.99, "HSE06": 5.12}}}, "changes": {"from": "ZrO2 with Lu on 6.25% of the cation sites and compensating vacancies on 1.56% of the O sites, as a (001) film at 0% biaxial strain", "the barrier to uniform reversal by the tetragonal structure, in meV per formula unit": {"r²SCAN+rVV10": 0.8, "HSE06": 2.1, "methods_agree_on_the_sign": "no among these, but there is no value in PBEsol"}, "the barrier to uniform reversal with the layers changing roles, in meV per formula unit": "Not compared, as the two cases' bands pass by different structures halfway.", "the barrier to uniform reversal across the cation planes, in meV per formula unit": {"r²SCAN+rVV10": 3.1, "r²SCAN": 8.8, "PBEsol": 1.8, "LDA": -7.6, "HSE06": 10.4, "methods_agree_on_the_sign": "no"}, "the barrier on the lowest free path found, in meV per formula unit": {"r²SCAN+rVV10": -15.7, "r²SCAN": -21.1, "PBEsol": -17.6, "LDA": -6.2, "methods_agree_on_the_sign": "yes", "note": "The two paths lead to different reversed states, by different routes, which the methods can rank differently."}, "the polarisation that reverses by the tetragonal structure, in μC/cm²": {"r²SCAN+rVV10": -7.1, "r²SCAN": -7.9, "LDA": -5.0, "methods_agree_on_the_sign": "yes"}, "the polarisation that reverses across the cation planes, in μC/cm²": {"r²SCAN+rVV10": 2.6, "r²SCAN": 3.5, "PBEsol": 2.3, "LDA": 0.5, "methods_agree_on_the_sign": "yes"}}, "r²SCAN+rVV10_structure_at_the_top_with_the_layers_changing_roles": {"cell_A": [[10.76, 0.0, 0.0], [0.0, 10.345, 0.0], [-0.515, 0.001, 10.159]], "fractional_positions": {"Lu": "0.0079 0.0087 0.0068; 0.2326 0.5114 0.2681", "Zr": "0.0191 0.0098 0.5008; 0.9870 0.2510 0.2576; 0.9832 0.2561 0.7641; 0.0107 0.5107 0.0043; 0.0175 0.5088 0.5031; 0.9862 0.7466 0.2533; 0.9839 0.7541 0.7625; 0.2349 0.9992 0.2631; 0.2308 0.9901 0.7607; 0.2521 0.2290 0.9881; 0.2688 0.2384 0.5021; 0.2337 0.4975 0.7601; 0.2568 0.7381 0.0040; 0.2701 0.7411 0.5053; 0.5082 0.0156 0.0068; 0.5220 0.0091 0.5063; 0.5061 0.2474 0.2686; 0.4861 0.2593 0.7655; 0.5088 0.5143 0.0010; 0.5159 0.5152 0.4990; 0.4852 0.7507 0.2566; 0.4838 0.7569 0.7650; 0.7406 0.9997 0.2567; 0.7370 0.9910 0.7671; 0.7601 0.2396 0.0039; 0.7721 0.2356 0.5045; 0.7330 0.5029 0.2557; 0.7338 0.4963 0.7584; 0.7603 0.7373 0.0002; 0.7711 0.7390 0.5008", "O": "0.1554 0.1357 0.1294; 0.1123 0.1393 0.3767; 0.1686 0.1200 0.6213; 0.1104 0.1375 0.8721; 0.0805 0.3930 0.1628; 0.1673 0.3938 0.4280; 0.0686 0.4010 0.6721; 0.1624 0.3931 0.9189; 0.1345 0.6439 0.1243; 0.1117 0.6396 0.3782; 0.1625 0.6260 0.6237; 0.1040 0.6299 0.8741; 0.0709 0.9016 0.1813; 0.1788 0.9013 0.4246; 0.0702 0.8966 0.6654; 0.1564 0.8834 0.9105; 0.4008 0.1553 0.1216; 0.3676 0.1146 0.3752; 0.4220 0.1343 0.6219; 0.3551 0.1097 0.8745; 0.4087 0.3659 0.3910; 0.3206 0.3516 0.6698; 0.4054 0.3583 0.9253; 0.3903 0.6139 0.1271; 0.3673 0.6237 0.3811; 0.4126 0.6256 0.6266; 0.3550 0.6170 0.8762; 0.3204 0.8551 0.1649; 0.4264 0.8575 0.4164; 0.3249 0.8542 0.6674; 0.4100 0.8591 0.9201; 0.6477 0.1357 0.1315; 0.6195 0.1345 0.3826; 0.6705 0.1196 0.6271; 0.6033 0.1367 0.8808; 0.5593 0.4039 0.1658; 0.6642 0.3884 0.4101; 0.5680 0.3983 0.6634; 0.6562 0.3924 0.9141; 0.6407 0.6362 0.1262; 0.6114 0.6381 0.3751; 0.6620 0.6220 0.6196; 0.6069 0.6369 0.8749; 0.5654 0.9083 0.1718; 0.6773 0.8958 0.4163; 0.5727 0.8962 0.6688; 0.6556 0.8943 0.9217; 0.8923 0.1240 0.1322; 0.8642 0.1075 0.3804; 0.9190 0.1292 0.6239; 0.8521 0.1189 0.8753; 0.8178 0.3559 0.1661; 0.9202 0.3523 0.4160; 0.8203 0.3534 0.6658; 0.9096 0.3576 0.9190; 0.8906 0.6143 0.1247; 0.8601 0.6081 0.3755; 0.9119 0.6254 0.6239; 0.8547 0.6112 0.8753; 0.8189 0.8481 0.1673; 0.9277 0.8483 0.4194; 0.8211 0.8516 0.6663; 0.9007 0.8531 0.9123"}}, "notes_on_the_results": {"doubts": ["In PBEsol the band by the tetragonal structure falls into another phase, and has its top between two forms of that, so its top (26.5 meV per formula unit) isn't counted as this route's barrier.", "In r²SCAN+rVV10 the band with the layers changing roles passes through a structure 36 meV per formula unit below both polar states. The barrier that is given counts from the start, and the climb out of that structure is larger.", "On the route with the layers changing roles none of HSE06's inner points lies above the end, so it's given no barrier.", "In PBEsol the band with the layers changing roles settled on another way than in r²SCAN+rVV10, so its top (17.3 meV per formula unit) isn't counted as this route's barrier.", "In LDA the band with the layers changing roles settled on another way than in r²SCAN+rVV10, so its top (22.5 meV per formula unit) isn't counted as this route's barrier.", "In PET-MAD the free path passes through a structure 60 meV per formula unit below both polar states. The barrier that is given counts from the start, and the climb out of that structure is larger.", "The structure found as the free path's top lies no higher than an end of its path in HSE06 (2.6 meV per formula unit), so it's no top there, and isn't given as a barrier."]}, "run_times": ["tighter r²SCAN+rVV10 relaxations of the phases in our DFT code, 5 runs (95 atoms): 46 to 254 s each on 8 vCPUs (AMD EPYC 9755, Intel Xeon).", "one route's r²SCAN+rVV10 relaxations and elastic bands in our DFT code, with starts and steps from PET-MAD, 3 runs (95 atoms): 829 to 1,693 s each on 8 vCPUs (AMD EPYC 9755).", "a search for paths with PET-MAD, and its r²SCAN+rVV10 saddles in our DFT code, 2 runs (95 atoms): 1,508 to 2,737 s each on 16 vCPUs (AMD EPYC 9755).", "r²SCAN+rVV10 single points in our DFT code, with a search for lower electronic states and Bader charges (95 atoms): 1,719 s on 8 vCPUs (AMD EPYC 9755).", "the phases, bands and saddle relaxed again in r²SCAN, in our DFT code, with steps from PET-MAD (95 atoms): 2,415 s on 8 vCPUs (AMD EPYC 9755).", "tighter r²SCAN relaxations of the phases in our DFT code (95 atoms): 195 s on 8 vCPUs (AMD EPYC 9755).", "r²SCAN single points in our DFT code, with a search for lower electronic states (95 atoms): 618 s on 8 vCPUs (AMD EPYC 9755).", "the phases, bands and saddle relaxed again in PBEsol, in our DFT code, with steps from PET-MAD (95 atoms): 4,096 s on 8 vCPUs (AMD EPYC 9755).", "tighter PBEsol relaxations of the phases in our DFT code (95 atoms): 167 s on 8 vCPUs (AMD EPYC 9755).", "PBEsol single points in our DFT code, with a search for lower electronic states (95 atoms): 147 s on 8 vCPUs (AMD EPYC 9755).", "the phases, bands and saddle relaxed again in LDA, in our DFT code, with steps from PET-MAD (95 atoms): 1,448 s on 8 vCPUs (AMD EPYC 9755).", "tighter LDA relaxations of the phases in our DFT code (95 atoms): 139 s on 8 vCPUs (AMD EPYC 9755).", "LDA single points in our DFT code, with a search for lower electronic states (95 atoms): 170 s on 8 vCPUs (AMD EPYC 9755).", "HSE06 single points in our DFT code, with a search for lower electronic states, 3 runs (95 atoms): 13 to 59 s each on one H100.", "r²SCAN+rVV10 single points in our DFT code, with a search for lower electronic states and Berry phases (95 atoms): 1,751 s on 8 vCPUs (AMD EPYC 9755).", "r²SCAN single points in our DFT code, with a search for lower electronic states and Berry phases (95 atoms): 1,560 s on 8 vCPUs (AMD EPYC 9755).", "PBEsol single points in our DFT code, with a search for lower electronic states and Berry phases (95 atoms): 796 s on 8 vCPUs (AMD EPYC 9755).", "LDA single points in our DFT code, with a search for lower electronic states and Berry phases (95 atoms): 476 s on 8 vCPUs (AMD EPYC 9755)."]}